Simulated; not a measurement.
{"series": "Core levels of the products of the adsorption of compounds of S on bare NiAl(110)", "what_changes": "the ligands", "about": "These values are gathered from the members' own records, and the series may have further members that aren't given here. A pair of members is compared in the methods that have both. The methods disagree on it if two put it in opposite orders, each by more than any stated margin, and it's otherwise too close to tell if one is within that margin. Signs are counted likewise. A percentage is null where the mean size is within the margin. Agreement between methods doesn't show that they're right.", "quantities": [{"quantity": "shift of the named atom's line from the free molecule's, in eV", "methods_and_checks": ["Plane-wave PAW DFT in VASP 6.6.1, as the difference of total energies with and without a core hole, corrected on a surface for the hole's periodic images. Each functional takes the same structure, which r²SCAN+rVV10 in our DFT code relaxed, mostly from a learned potential's proposal. Each element's binding energies are tied to one measured line, so the functionals' agreement on their size shows little, and it's their changes between members that test them. The runs have a frozen core, and on our test molecules r²SCAN's 2p shifts of Al, Si, P and S were on average 6 to 7% larger than all-electron PySCF's, by up to 0.6 eV, and some metals' were off by as large a share or more. A small shift whose initial- and final-state parts nearly cancel can be off by a larger one. A member with unlike atoms of an element gives the sort that its note names. Unless the quantity names an element, that atom can be of another element from one member to the next, as the one that binds comes first. Outside metals each face has its own zero, its vacuum level, so a change of binding energy between faces includes that of their potentials, and spectra wouldn't show it as it stands. Members can differ in their site and coverage, and their own records have the known errors."], "members": [{"member": "SOCl2", "note": "2p3/2 of Cl, bonded to Al and 2 Ni of the surface; counted from free SOCl2's Cl bonded to S; its sort is unchecked against measurements", "r²SCAN": -2.75, "RPBE": -2.82, "PBEsol": -2.68}, {"member": "SF4", "note": "2p3/2 of S, bonded to 2 Ni and 2 Al of the surface; counted from free SF4's S bonded to 4 F; its sort is unchecked against measurements", "r²SCAN": -11.22, "RPBE": -10.92, "PBEsol": -10.68}, {"member": "SF6", "note": "2p3/2 of S in F3S, bonded to 3 F, and to Ni of the surface; counted from free SF6's S bonded to 6 F; its sort is unchecked against measurements", "r²SCAN": -7.83, "RPBE": -7.71, "PBEsol": -7.52}], "agreement": {"margin": 0.1, "all methods": {"on_each_member's_sign": {"agree": 3, "disagree": 0}, "on_each_pair's_order": {"agree": 3, "disagree": 0}}, "RPBE against r²SCAN": {"on_each_member's_sign": {"agree": 3, "disagree": 0}, "on_each_pair's_order": {"agree": 3, "disagree": 0}, "mean_difference": 0.117, "mean_absolute_difference_as_percent_of_the_mean_size": 2.2, "mean_absolute_difference_in_changes_between_members_as_percent_of_their_mean_size": 4.4}, "PBEsol against r²SCAN": {"on_each_member's_sign": {"agree": 3, "disagree": 0}, "on_each_pair's_order": {"agree": 3, "disagree": 0}, "mean_difference": 0.307, "mean_absolute_difference_as_percent_of_the_mean_size": 4.2, "mean_absolute_difference_in_changes_between_members_as_percent_of_their_mean_size": 5.5}}}, {"quantity": "S 2p3/2 binding energy from the Fermi level, in eV", "methods_and_checks": ["Plane-wave PAW DFT in VASP 6.6.1, as the difference of total energies with and without a core hole, corrected on a surface for the hole's periodic images. Each functional takes the same structure, which r²SCAN+rVV10 in our DFT code relaxed, mostly from a learned potential's proposal. Each element's binding energies are tied to one measured line, so the functionals' agreement on their size shows little, and it's their changes between members that test them. The runs have a frozen core, and on our test molecules r²SCAN's 2p shifts of Al, Si, P and S were on average 6 to 7% larger than all-electron PySCF's, by up to 0.6 eV, and some metals' were off by as large a share or more. A small shift whose initial- and final-state parts nearly cancel can be off by a larger one. A member with unlike atoms of an element gives the sort that its note names. Unless the quantity names an element, that atom can be of another element from one member to the next, as the one that binds comes first. Outside metals each face has its own zero, its vacuum level, so a change of binding energy between faces includes that of their potentials, and spectra wouldn't show it as it stands. Members can differ in their site and coverage, and their own records have the known errors."], "members": [{"member": "SOCl2", "note": "2p3/2 of S in OS, bonded to O, and to Ni and Al of the surface; its sort is unchecked against measurements", "r²SCAN": 162.6, "RPBE": 162.63, "PBEsol": 162.7}, {"member": "SF4", "note": "2p3/2 of S, bonded to 2 Ni and 2 Al of the surface; its sort is unchecked against measurements", "r²SCAN": 161.35, "RPBE": 161.46, "PBEsol": 161.56}, {"member": "SF6", "note": "2p3/2 of S in F3S, bonded to 3 F, and to Ni of the surface; its sort is unchecked against measurements", "r²SCAN": 167.43, "RPBE": 167.23, "PBEsol": 167.24}], "agreement": {"margin": 0.1, "all methods": {"on_each_member's_sign": {"agree": 3, "disagree": 0}, "on_each_pair's_order": {"agree": 3, "disagree": 0}}, "RPBE against r²SCAN": {"on_each_member's_sign": {"agree": 3, "disagree": 0}, "on_each_pair's_order": {"agree": 3, "disagree": 0}, "mean_difference": -0.02, "mean_absolute_difference_as_percent_of_the_mean_size": 0.1, "mean_absolute_difference_in_changes_between_members_as_percent_of_their_mean_size": 5.1}, "PBEsol against r²SCAN": {"on_each_member's_sign": {"agree": 3, "disagree": 0}, "on_each_pair's_order": {"agree": 3, "disagree": 0}, "mean_difference": 0.04, "mean_absolute_difference_as_percent_of_the_mean_size": 0.1, "mean_absolute_difference_in_changes_between_members_as_percent_of_their_mean_size": 6.6}}}, {"quantity": "shift from the substrate's own line, of a surface atom that the species has changed, in eV", "methods_and_checks": ["Plane-wave PAW DFT in VASP 6.6.1, as the difference of total energies with and without a core hole, corrected on a surface for the hole's periodic images. Each functional takes the same structure, which r²SCAN+rVV10 in our DFT code relaxed, mostly from a learned potential's proposal. Each element's binding energies are tied to one measured line, so the functionals' agreement on their size shows little, and it's their changes between members that test them. The runs have a frozen core, and on our test molecules r²SCAN's 2p shifts of Al, Si, P and S were on average 6 to 7% larger than all-electron PySCF's, by up to 0.6 eV, and some metals' were off by as large a share or more. A small shift whose initial- and final-state parts nearly cancel can be off by a larger one. A member with unlike atoms of an element gives the sort that its note names. Unless the quantity names an element, that atom can be of another element from one member to the next, as the one that binds comes first. Outside metals each face has its own zero, its vacuum level, so a change of binding energy between faces includes that of their potentials, and spectra wouldn't show it as it stands. Members can differ in their site and coverage, and their own records have the known errors."], "members": [{"member": "SOCl2", "note": "2p3/2 of surface Ni bonded to 6 Al and 3 Ni, and to S of the species; its sort is unchecked against measurements", "r²SCAN": 0.07, "RPBE": 0.06, "PBEsol": 0.05}, {"member": "SF4", "note": "2p3/2 of surface Al bonded to 6 Ni and Al, and to 2 F of the species; its sort is unchecked against measurements", "r²SCAN": 0.96, "RPBE": 0.93, "PBEsol": 0.89}, {"member": "SF6", "note": "2p3/2 of surface Ni bonded to 6 Al and 3 Ni, and to S of the species; its sort is unchecked against measurements", "r²SCAN": 0.94, "RPBE": 0.86, "PBEsol": 0.83}], "agreement": {"margin": 0.1, "all methods": {"on_each_member's_sign": {"agree": 2, "disagree": 0, "too_close_to_tell": 1}, "on_each_pair's_order": {"agree": 2, "disagree": 0, "too_close_to_tell": 1}}, "RPBE against r²SCAN": {"on_each_member's_sign": {"agree": 2, "disagree": 0, "too_close_to_tell": 1}, "on_each_pair's_order": {"agree": 2, "disagree": 0, "too_close_to_tell": 1}, "mean_difference": -0.04, "mean_absolute_difference_as_percent_of_the_mean_size": 6.1, "mean_absolute_difference_in_changes_between_members_as_percent_of_their_mean_size": 7.9}, "PBEsol against r²SCAN": {"on_each_member's_sign": {"agree": 2, "disagree": 0, "too_close_to_tell": 1}, "on_each_pair's_order": {"agree": 2, "disagree": 0, "too_close_to_tell": 1}, "mean_difference": -0.0667, "mean_absolute_difference_as_percent_of_the_mean_size": 10.2, "mean_absolute_difference_in_changes_between_members_as_percent_of_their_mean_size": 10.1}}}, {"quantity": "F 1s binding energy from the Fermi level, in eV", "methods_and_checks": ["Plane-wave PAW DFT in VASP 6.6.1, as the difference of total energies with and without a core hole, corrected on a surface for the hole's periodic images. Each functional takes the same structure, which r²SCAN+rVV10 in our DFT code relaxed, mostly from a learned potential's proposal. Each element's binding energies are tied to one measured line, so the functionals' agreement on their size shows little, and it's their changes between members that test them. The runs have a frozen core, and on our test molecules r²SCAN's 2p shifts of Al, Si, P and S were on average 6 to 7% larger than all-electron PySCF's, by up to 0.6 eV, and some metals' were off by as large a share or more. A small shift whose initial- and final-state parts nearly cancel can be off by a larger one. A member with unlike atoms of an element gives the sort that its note names. Unless the quantity names an element, that atom can be of another element from one member to the next, as the one that binds comes first. Outside metals each face has its own zero, its vacuum level, so a change of binding energy between faces includes that of their potentials, and spectra wouldn't show it as it stands. Members can differ in their site and coverage, and their own records have the known errors."], "members": [{"member": "SF4", "note": "1s of F, bonded to Al and Ni of the surface; its sort is unchecked against measurements", "r²SCAN": 684.17, "RPBE": 684.13, "PBEsol": 684.23}, {"member": "SF6", "note": "1s of F, bonded to 2 Al of the surface; its sort is unchecked against measurements", "r²SCAN": 684.83, "RPBE": 684.76, "PBEsol": 684.85}], "agreement": {"margin": 0.1, "all methods": {"on_each_member's_sign": {"agree": 2, "disagree": 0}, "on_each_pair's_order": {"agree": 1, "disagree": 0}}, "RPBE against r²SCAN": {"on_each_member's_sign": {"agree": 2, "disagree": 0}, "on_each_pair's_order": {"agree": 1, "disagree": 0}, "mean_difference": -0.055, "mean_absolute_difference_as_percent_of_the_mean_size": 0.0, "mean_absolute_difference_in_changes_between_members_as_percent_of_their_mean_size": 4.5}, "PBEsol against r²SCAN": {"on_each_member's_sign": {"agree": 2, "disagree": 0}, "on_each_pair's_order": {"agree": 1, "disagree": 0}, "mean_difference": 0.04, "mean_absolute_difference_as_percent_of_the_mean_size": 0.0, "mean_absolute_difference_in_changes_between_members_as_percent_of_their_mean_size": 6.1}}}]}